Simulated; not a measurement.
{"formula": "La6BiSb2Se3", "space_group": "C2/m", "property": "electric field gradients and quadrupole couplings", "method": {"name": "r²SCAN+rVV10", "program": "dft", "known_error": "In our tests on 74 crystals, 83 quadrupole couplings of various elements lay typically 10% from the measured ones, and within 25% four times in five, though small ones can be far off."}, "notes": ["The gradients are for atoms at rest. Vzz is the tensor's principal value of largest size. A coupling is the size of eQVzz/h, for the isotope's tabulated quadrupole moment Q (Stone, IAEA, INDC(NDS)-0833, 2021, and for Bi arXiv:2503.19488). A site's number counts its element's sites in the structure's order. The gradients are calculated with harder PAW data than usual, which can change the gradients at elements other than Bi by about a tenth.", "Spin–orbit coupling is left out, which can move the gradients at and beside Bi and Sb. In our tests it moved some heavy elements' by next to nothing, and Bi's in Bi₂Se₃ by over half."], "caution": "Some of these results are doubtful; see the notes after them.", "values": {"sites": {"La1": {"Vzz_1e21_V_per_m2": 1.1, "asymmetry": 0.09, "isotope": "139La", "quadrupole_coupling_size_MHz": 5.5, "highest_NQR_line_MHz": 1.18}, "La2": {"Vzz_1e21_V_per_m2": 1.1, "asymmetry": 0.3, "isotope": "139La", "quadrupole_coupling_size_MHz": 5.5, "highest_NQR_line_MHz": 1.17}, "La3": {"Vzz_1e21_V_per_m2": 1.03, "asymmetry": 0.3, "isotope": "139La", "quadrupole_coupling_size_MHz": 5.13, "highest_NQR_line_MHz": 1.09}, "Bi": {"Vzz_1e21_V_per_m2": 3.25, "asymmetry": 0.19, "Vzz_axis": "at 53° to its shortest bond (to La)", "isotope": "209Bi", "quadrupole_coupling_size_MHz": 33.2, "highest_NQR_line_MHz": 5.51}, "Sb": {"Vzz_1e21_V_per_m2": 1.77, "asymmetry": 0.11, "isotope": "121Sb", "quadrupole_coupling_size_MHz": 23.2, "highest_NQR_line_MHz": 6.94}, "Se1": {"Vzz_1e21_V_per_m2": -2.29, "asymmetry": 0.28}, "Se2": {"Vzz_1e21_V_per_m2": -2.34, "asymmetry": 0.11}}}, "structure": {"cell": {"a": 19.464, "b": 4.485, "c": 8.921, "beta": 102.84}, "sites": [["La", "4i", 0.1646, 0, 0.5883], ["La", "4i", 0.1705, 0, 0.0793], ["La", "4i", 0.498, 0, 0.2603], ["Bi", "2a", 0, 0, 0], ["Sb", "4i", 0.3333, 0, 0.6669], ["Se", "2c", 0, 0, 0.5], ["Se", "4i", 0.3339, 0, 0.1667]], "relaxed_in": "r²SCAN+rVV10", "starting_structure": "a calculated one from the Alexandria database"}, "ground_state": {"method": "r²SCAN+rVV10", "program": "dft", "energy_above_hull_meV_per_atom": 10, "magnetic_order": "none"}, "notes_on_the_results": {"notes": ["At Bi, a coarser mesh of k-points changes the gradient by 12%.", "By Löwdin's projections, Bi's p orbital along the axis of Vzz holds 1.28 electrons, and the two across it 1.27 each on average. These counts move charge from anions to cations, so they compare only between sites with like neighbours, and to about 0.03 electron. In our tests an imbalance of under 0.2 electron followed the gradient poorly.", "At La1, La2, La3, Sb, Se1 and Se2, a coarser mesh of k-points may change the gradient by up to a quarter, or by 0.04 × 10²¹ V/m² where it is small."]}, "run_times": {"this_property": ["r²SCAN+rVV10 single point with electric field gradients, 2 runs (12 atoms, 800 eV cutoff): 83 s (588 k-points) and 97 s (270 k-points) on 16 vCPUs.", "r²SCAN+rVV10 single point (12 atoms, 270 k-points): 18 s on 16 vCPUs (AMD EPYC).", "Together these used 53 vCPU-minutes."]}}